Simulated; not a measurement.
{"formula": "C5H7N3O2", "space_group": "P-1", "property": "refractive index and optical absorption", "method": {"name": "r²SCAN+rVV10 by independent particles, moved to HSE06's gap, without excitons, local fields, phonons or spin–orbit coupling", "program": "dft", "known_error": "In our tests on three crystals of molecules or rare-gas atoms the refractive index was 6 to 9% too high, partly because their relaxed cells are denser than the measured ones."}, "notes": ["Local fields, which are strong in a molecule or a molecular ion, would lower the index most along its bonds, and can halve the birefringence, though they hardly changed a carbonate's.", "The onsets rest on HSE06's gap, which is too narrow in such crystals, and leave out excitons, which lower a real edge and so take back much of that error, or reverse it. In our two tests, that gap lay 0.3 and 0.4 eV above the measured edge of absorption.", "Coordinates of k are in the reciprocal axes of the conventional cell.", "The remaining notes are on the crystal's structure and ground state.", "In a crystal of molecules, the gap in r²SCAN+rVV10 was typically 35 to 45% narrower than by G₀W₀ in our tests."], "structure": {"cell": {"a": 5.631, "b": 6.808, "c": 8.543, "alpha": 69.13, "beta": 86.45, "gamma": 74.84}, "sites": [["C", "2i", -0.0056, 0.2557, 0.1838], ["C", "2i", 0.0375, 0.2542, 0.351], ["C", "2i", 0.2589, 0.2399, 0.4214], ["C", "2i", 0.2896, 0.7272, 0.0122], ["C", "2i", 0.3646, 0.219, 0.7098], ["H", "2i", 0.1919, 0.8812, 0.0251], ["H", "2i", 0.2317, 0.5947, 0.1078], ["H", "2i", 0.2494, 0.2364, 0.8135], ["H", "2i", 0.442, 0.2368, 0.3745], ["H", "2i", 0.4868, 0.7041, 0.0187], ["H", "2i", 0.4582, 0.3489, 0.6637], ["H", "2i", 0.5005, 0.0621, 0.7501], ["O", "2i", 0.1569, 0.2431, 0.0842], ["O", "2i", 0.2398, 0.7294, 0.8474], ["N", "2i", 0.0376, 0.7557, 0.3955], ["N", "2i", 0.1382, 0.7433, 0.5327], ["N", "2i", 0.2039, 0.2339, 0.5774]], "relaxed_in": "r²SCAN+rVV10", "starting_structure": "a measured one from the Crystallography Open Database"}, "values": {"refractive_index_at_long_wavelengths": 1.7, "electronic_permittivity": 2.88, "refractive_index_at_589_nm": 1.73, "refractive_index_at_589_nm_by_polarisation": {"nearly perpendicular to the ac plane": 1.5, "at 19° from a": 1.79, "at 15° from c": 1.86}, "birefringence_at_long_wavelengths": 0.329, "birefringence_at_589_nm": 0.36, "abbe_number": 34, "onset_of_direct_absorption_at_1_per_μm_eV": 5.31, "onset_above_band_gap_eV": 0.13, "onset_of_direct_absorption_at_10_per_μm_eV": 5.45, "direct_absorption_at_589_nm_per_μm": 0, "efficiency_of_an_ideal_solar_cell_0.5_μm_thick_by_direct_absorption_percent": 0.0}, "ground_state": {"method": "r²SCAN+rVV10", "program": "dft", "energy_above_hull_meV_per_atom": 281, "magnetic_order": "none"}, "notes_on_the_results": {"notes": ["Every transition is moved up by 0.91 eV, which makes the least direct gap 5.31 eV, as in HSE06. The band gap in HSE06 is 5.17 eV, and without phonons nothing is absorbed between the two.", "The transition across r²SCAN+rVV10's least direct gap, at the zone-boundary point k = (0, 0, 0.5), is forbidden or nearly so: its Kane energy 2|p|²/m is under 0.01 eV. The first transition at that point whose mean Kane energy is 1 eV or more lies 0.28 eV higher.", "Some polarisation reaches 1 per μm at 5.31 eV, and at 5.46 eV all of them do, a spread of 0.15 eV. The first polarisation lies at 41° from a and the last at 28° from b, 86° apart.", "Up to 12 eV, the mean ε₂, smoothed by 0.1 eV, has peaks of 3.3 at 5.8 eV, 3.7 at 6.8 eV, 2.3 at 7.3 eV and 1.6 at 10.1 eV.", "The remaining notes are on the crystal's structure and ground state.", "Its volume ends 9% smaller than in the measured structure from which it began. The calculation leaves out thermal and zero-point expansion."]}, "run_times": {"this_property": ["HSE06 single point with band energies (34 atoms, 24 k-points, bands at 4 k-points): 14 s on 16 vCPUs (AMD EPYC).", "r²SCAN+rVV10 single point with independent-particle optics (34 atoms, 60 k-points, 131 bands, k·p interpolation between the k-points): 31 s on 16 vCPUs (AMD EPYC).", "r²SCAN+rVV10 single point with independent-particle optics (34 atoms, 60 k-points, 1 k-point for the optics, 50 empty bands): 17 s on 16 vCPUs (AMD EPYC).", "Together these used 17 vCPU-minutes."]}}